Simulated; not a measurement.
{"material": "amorphous La₀.₈Ta₀.₂O₁.₇ on 4H-SiC", "family": "amorphous insulators on GaN and silicon carbide", "design": {"channel": "4H-SiC", "host": "La", "guest": "Ta", "share": 0.2, "nitrogen": 0}, "what": "one cell of amorphous La₀.₈Ta₀.₂O₁.₇", "formula": "La27Ta7O58", "method": "Quenched from the melt with the learned potential PET-MAD, which also gave the vibrations, and relaxed with its cell in r²SCAN (our DFT code). The gap with vibrations is from one snapshot, so its difference from the gap at rest is noisy. A gap is at Γ. It passes over one filled level for every 20 anions, and up to as many empty ones that are spread over fewer than ten atoms. The optical permittivity is from r²SCAN in VASP.", "check_against_measurements": {"summary": "Barriers for holes were compared with 18 photoemission values from three groups, mostly of simple oxides on GaN. A change of insulator within one group's values was 0.63 eV off, against 1.03 eV for predicting no change, but among the metal oxides alone it was hardly better than predicting no change. Barriers for electrons failed the same check (1.6 eV off, no better than no change), and oxynitrides, the interface's own dipole and the other properties are unchecked.", "properties": {"barrier for holes": {"bar": "missed, with an error in a change of 0.63 eV, where 0.5 was allowed and predicting no change gives 1.03", "least_change_taken_as_resolved": "0.65 eV"}}, "failed": {"barrier for electrons": "an error in a change of 1.63 eV, against a bar of 0.50 and 1.60 for predicting no change"}}, "known_limit": "Against 12 measured cases on GaN and SiC, ten of this method's conduction edges were within about 0.8 eV, as often high as low. MgO's was about 3 eV too low, and that of an oxide of Al and Ti 1.5 eV too high. So a change in the barrier for electrons between insulators was no better than predicting none.", "caveats": ["By our own rule, a cell is partly crystallised if its cations' strongest Bragg peak is over half a perfect crystal's. Glassy ones have 0.15 to 0.4 of it, and some lie between.", "The hybrid's gaps of these glasses can miss those of real films by about 2 eV either way. Silica's is 9.9 eV against a measured 8.9 (Afanas'ev and Stesmans, 2000), and MgO's barriers on GaN are 2.3 eV for holes and 0.1 for electrons, against a measured 1.2 and 2.8 (Supardan and colleagues, 2019)."], "quench_ps": 13.8, "partly_crystallised": true, "density_g_cm3": 6.785, "optical_permittivity_zz": 4.245, "gap_ev": {"r2scan": 4.147, "hse06": 5.19, "dielectric_dependent_pbe0": 5.811, "dielectric_dependent_pbe0_with_vibrations": 5.729}, "cations": {"La": {"anions_around": 7.185, "median_bond_angstrom": 2.492}, "Ta": {"anions_around": 5.286, "median_bond_angstrom": 1.961}}, "largest_force_left_ev_angstrom": 0.019, "structure_from_learned_potential": {"lattice_angstrom": [[11.307, 0.0, 0.0], [0.0, 11.307, 0.0], [0.0, 0.0, 11.307]], "sites_fractional": [["O", 0.0228, 0.9749, 0.7691], ["La", 0.9328, 0.3988, 0.6542], ["O", 0.1677, 0.4267, 0.2742], ["O", 0.3359, 0.9182, 0.8349], ["O", 0.588, 0.7397, 0.8399], ["O", 0.8189, 0.6052, 0.1876], ["O", 0.63, 0.2685, 0.3011], ["La", 0.1248, 0.1892, 0.3931], ["La", 0.5497, 0.7544, 0.0577], ["La", 0.0154, 0.7156, 0.6874], ["O", 0.9453, 0.5424, 0.8022], ["O", 0.5714, 0.5307, 0.4525], ["O", 0.7828, 0.7646, 0.0202], ["La", 0.3165, 0.2965, 0.682], ["O", 0.814, 0.1093, 0.0258], ["O", 0.9937, 0.8716, 0.0476], ["O", 0.6941, 0.049, 0.504], ["La", 0.9446, 0.0242, 0.2042], ["O", 0.2873, 0.1873, 0.2601], ["La", 0.7451, 0.5926, 0.8576], ["Ta", 0.4028, 0.0639, 0.8991], ["O", 0.2624, 0.6095, 0.4025], ["O", 0.7426, 0.9967, 0.737], ["O", 0.8004, 0.4405, 0.3511], ["O", 0.112, 0.8643, 0.5627], ["La", 0.1274, 0.7955, 0.3687], ["O", 0.2564, 0.352, 0.4857], ["O", 0.4865, 0.3303, 0.136], ["La", 0.9103, 0.9771, 0.5693], ["O", 0.1876, 0.1217, 0.6448], ["La", 0.3965, 0.6671, 0.7834], ["La", 0.4603, 0.3963, 0.944], ["La", 0.1327, 0.5011, 0.8857], ["O", 0.7355, 0.3231, 0.5932], ["O", 0.1018, 0.5318, 0.601], ["O", 0.3219, 0.4687, 0.791], ["La", 0.303, 0.9358, 0.618], ["O", 0.5278, 0.8729, 0.2523], ["La", 0.6629, 0.8207, 0.6609], ["O", 0.9214, 0.8075, 0.2674], ["O", 0.8713, 0.7832, 0.5411], ["La", 0.967, 0.4379, 0.2191], ["O", 0.7827, 0.332, 0.0967], ["O", 0.0133, 0.3573, 0.4509], ["Ta", 0.1477, 0.4869, 0.443], ["O", 0.4873, 0.0755, 0.3681], ["La", 0.8542, 0.9348, 0.8987], ["O", 0.8121, 0.3052, 0.8414], ["O", 0.0106, 0.3712, 0.0132], ["O", 0.6081, 0.5396, 0.0071], ["O", 0.9384, 0.0894, 0.4082], ["La", 0.2852, 0.582, 0.1707], ["La", 0.3373, 0.9802, 0.2343], ["O", 0.1046, 0.3145, 0.7643], ["O", 0.4449, 0.0877, 0.7255], ["O", 0.0131, 0.2206, 0.2068], ["O", 0.2665, 0.4284, 0.0319], ["La", 0.4367, 0.2865, 0.3564], ["O", 0.129, 0.9933, 0.2887], ["O", 0.5069, 0.3177, 0.5772], ["O", 0.0206, 0.5932, 0.3763], ["La", 0.1995, 0.8371, 0.9813], ["O", 0.6461, 0.8175, 0.4417], ["Ta", 0.884, 0.2638, 0.9806], ["O", 0.7613, 0.5552, 0.6124], ["La", 0.1919, 0.239, 0.0741], ["Ta", 0.0633, 0.1445, 0.7596], ["O", 0.5651, 0.499, 0.7402], ["La", 0.8105, 0.6475, 0.4086], ["O", 0.4525, 0.7783, 0.6165], ["La", 0.6409, 0.4688, 0.2051], ["La", 0.6413, 0.1692, 0.7156], ["O", 0.0453, 0.6287, 0.0831], ["O", 0.2765, 0.0369, 0.0284], ["La", 0.6221, 0.1608, 0.1069], ["O", 0.4856, 0.6169, 0.2192], ["O", 0.9375, 0.1764, 0.6612], ["O", 0.7277, 0.0333, 0.2574], ["O", 0.8347, 0.7686, 0.7796], ["O", 0.1774, 0.7042, 0.8196], ["Ta", 0.621, 0.4529, 0.5909], ["O", 0.0219, 0.1526, 0.9287], ["O", 0.5482, 0.2003, 0.9069], ["O", 0.3675, 0.6898, 0.9909], ["La", 0.7936, 0.2425, 0.4066], ["Ta", 0.6203, 0.973, 0.3675], ["La", 0.4556, 0.7171, 0.4054], ["O", 0.3131, 0.2125, 0.8887], ["O", 0.3209, 0.8758, 0.4208], ["O", 0.5106, 0.9944, 0.0124], ["O", 0.2452, 0.7882, 0.1849], ["Ta", 0.9154, 0.7282, 0.1201]]}, "structure_after_r2scan": {"lattice_angstrom": [[11.371, -0.015, 0.158], [-0.015, 11.27, -0.114], [0.158, -0.114, 11.357]], "sites_fractional": [["O", 0.0147, 0.9698, 0.7333], ["La", 0.9297, 0.4034, 0.6492], ["O", 0.1708, 0.4185, 0.2688], ["O", 0.328, 0.9147, 0.8423], ["O", 0.5727, 0.7492, 0.8468], ["O", 0.8163, 0.6074, 0.1876], ["O", 0.6288, 0.2755, 0.2988], ["La", 0.1185, 0.1827, 0.4009], ["La", 0.5495, 0.7489, 0.0609], ["La", 0.023, 0.7229, 0.6917], ["O", 0.9387, 0.5494, 0.8022], ["O", 0.5682, 0.5307, 0.4504], ["O", 0.7899, 0.7598, 0.0062], ["La", 0.3075, 0.3068, 0.6791], ["O", 0.8104, 0.1038, 0.0273], ["O", 0.9957, 0.8704, 0.0425], ["O", 0.6814, 0.0681, 0.5121], ["La", 0.9468, 0.0169, 0.2093], ["O", 0.2874, 0.1841, 0.268], ["La", 0.7382, 0.6076, 0.8399], ["Ta", 0.4052, 0.0575, 0.9048], ["O", 0.2674, 0.6034, 0.3993], ["O", 0.7475, 0.0244, 0.7519], ["O", 0.8029, 0.4447, 0.3497], ["O", 0.1726, 0.8068, 0.5868], ["La", 0.129, 0.7923, 0.3847], ["O", 0.2532, 0.3529, 0.4843], ["O", 0.48, 0.3391, 0.1404], ["La", 0.8691, 0.9722, 0.5672], ["O", 0.1914, 0.1227, 0.6302], ["La", 0.3816, 0.6692, 0.7861], ["La", 0.4592, 0.4021, 0.9483], ["La", 0.1219, 0.4974, 0.8917], ["O", 0.7335, 0.3281, 0.5895], ["O", 0.0935, 0.5349, 0.5921], ["O", 0.3155, 0.4712, 0.7924], ["La", 0.3094, 0.9376, 0.6201], ["O", 0.5403, 0.8678, 0.2656], ["La", 0.621, 0.8629, 0.69], ["O", 0.9196, 0.8064, 0.2589], ["O", 0.9412, 0.788, 0.5079], ["La", 0.9673, 0.4357, 0.2163], ["O", 0.7814, 0.3283, 0.0952], ["O", 0.011, 0.3586, 0.4462], ["Ta", 0.1464, 0.4849, 0.4364], ["O", 0.4902, 0.0816, 0.3647], ["La", 0.865, 0.9397, 0.8919], ["O", 0.8103, 0.304, 0.8394], ["O", 0.0105, 0.3551, 0.0122], ["O", 0.6112, 0.542, 0.0031], ["O", 0.9295, 0.081, 0.4106], ["La", 0.2883, 0.5781, 0.1742], ["La", 0.3411, 0.9788, 0.2402], ["O", 0.097, 0.3117, 0.7558], ["O", 0.4845, 0.0435, 0.7422], ["O", 0.0165, 0.2134, 0.2108], ["O", 0.2629, 0.4245, 0.0291], ["La", 0.4336, 0.2921, 0.3582], ["O", 0.1293, 0.9878, 0.3004], ["O", 0.5022, 0.3232, 0.5804], ["O", 0.0275, 0.5898, 0.3622], ["La", 0.2012, 0.8325, 0.9959], ["O", 0.6653, 0.8344, 0.4631], ["Ta", 0.8795, 0.2562, 0.975], ["O", 0.7628, 0.5575, 0.6048], ["La", 0.1972, 0.2383, 0.0858], ["Ta", 0.056, 0.1414, 0.7372], ["O", 0.5654, 0.5034, 0.739], ["La", 0.8225, 0.6552, 0.4117], ["O", 0.4495, 0.7748, 0.6189], ["La", 0.6445, 0.4716, 0.2047], ["La", 0.6431, 0.1866, 0.7259], ["O", 0.0438, 0.6221, 0.0794], ["O", 0.2758, 0.04, 0.0377], ["La", 0.6196, 0.1619, 0.1105], ["O", 0.4869, 0.6181, 0.2206], ["O", 0.9382, 0.1775, 0.6374], ["O", 0.7303, 0.0402, 0.2654], ["O", 0.8147, 0.7895, 0.7479], ["O", 0.1692, 0.6975, 0.8385], ["Ta", 0.6203, 0.4576, 0.5871], ["O", 0.004, 0.138, 0.9035], ["O", 0.5434, 0.2032, 0.9179], ["O", 0.369, 0.6801, 0.9949], ["La", 0.7912, 0.2427, 0.4025], ["Ta", 0.6212, 0.9783, 0.3726], ["La", 0.4595, 0.7173, 0.4102], ["O", 0.3171, 0.2002, 0.8745], ["O", 0.3314, 0.8814, 0.4214], ["O", 0.504, 0.9937, 0.0265], ["O", 0.2488, 0.7843, 0.1914], ["Ta", 0.9142, 0.7244, 0.1128]]}, "run_times": ["r²SCAN and HSE06 on the channel's crystal in our DFT code (8 atoms): 8 s on 16 vCPUs (Intel Xeon).", "melt, quench and vibrations of the glass with PET-MAD, 6 runs (92 atoms): 777 to 932 s each on 4 vCPUs (Intel Xeon).", "r²SCAN relaxation of the glass in our DFT code, 6 runs (92 atoms): 192 to 1,017 s each on 16 vCPUs (AMD EPYC, Intel Xeon).", "levels of the glass in our DFT code, once with HSE06 and twice with dielectric-dependent PBE0, 6 runs (92 atoms): 218 to 322 s each on 16 vCPUs (AMD EPYC).", "melt and quench of the insulator on the channel with PET-MAD, 10 runs (261 atoms): 638 to 2,493 s each on 16 vCPUs (AMD EPYC, Intel Xeon).", "r²SCAN relaxation of the stack in our DFT code, 10 runs (357 atoms): 313 to 777 s each on 16 vCPUs (AMD EPYC, Intel Xeon)."]}